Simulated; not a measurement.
{"formula": "MgCdZn2S4", "space_group": "I-42m", "property": "relaxed structure and formation energy", "method": {"name": "r²SCAN", "program": "dft", "known_error": "On compounds other than oxides and halides in our tests, it missed measured formation enthalpies by 0.06 eV per atom and volumes by 1.6% on average. Its competing phases and elements may have used one too. Put on one zero, their energies agreed within 0.13 meV per atom in nine of ten, but about one magnetic run in fifty ended in another state."}, "notes": ["A learned potential took the relaxation's first steps, and DFT finished it. No distortion of lower symmetry was looked for, except any that an order of spins or orbitals brings, so the crystal may be unstable against one.", "The hull is built from a list of measured and predicted phases of these elements, in the same method. Most of those were relaxed by a learned potential and then loosely by DFT, which in a few left the potential's cell as it was.", "Our list of phases has no other structure of this formula, so none was compared.", "The gap in r²SCAN is typically 20 to 30% too narrow, by our tests."], "structure": {"cell": {"a": 5.55, "c": 11.262}, "sites": [["Mg", "2a", 0, 0, 0], ["Cd", "2b", 0, 0, 0.5], ["Zn", "4d", 0, 0.5, 0.25], ["S", "8i", 0.2425, 0.2425, 0.1347]], "relaxed_in": "r²SCAN", "before_relaxation": {"source": "a calculated one from the Alexandria database", "space_group": "I-42m", "cell": {"a": 5.601, "c": 11.354}, "sites": [["Mg", "2a", 0, 0, 0], ["Cd", "2b", 0, 0, 0.5], ["Zn", "4d", 0, 0.5, 0.25], ["S", "8i", 0.2422, 0.2422, 0.1344]]}}, "values": {"formation_energy_eV_per_atom": -1.088, "energy_above_hull_meV_per_atom": 25, "cohesive_energy_eV_per_atom": 3.28, "band_gap_eV": 2.61, "gap_is_direct": true, "least_direct_gap_eV": 2.61, "density_g_per_cm3": 3.79, "volume_Å3_per_atom": 21.68, "magnetic_order": "none", "dimensions_of_bonding": 3, "is_polar": false, "nearest_neighbours_Å": {"Zn–S": 2.35, "Mg–S": 2.43, "Cd–S": 2.53}, "neighbours": {"Mg": "4 S at 2.43 Å [MgS₄ tetrahedron, angles 103 to 113°]", "Cd": "4 S at 2.53 Å [CdS₄ tetrahedron]", "Zn": "4 S at 2.35 Å [ZnS₄ tetrahedron]", "S": "2 Zn at 2.35 Å, 1 Mg at 2.43 Å and 1 Cd at 2.53 Å"}, "shortest_distances_of_other_pairs_Å": {"Mg–Cd": 3.92, "Zn–Zn": 3.92, "Mg–Zn": 3.95, "Cd–Zn": 3.95}, "lowest_mixture_of_other_formulas": [{"formula": "ZnS", "space_group": "F-43m", "share_of_atoms": 0.5, "formation_energy_eV_per_atom": -0.982, "structure_is_from": "the Materials Project"}, {"formula": "CdS", "space_group": "P6_3mc", "share_of_atoms": 0.25, "formation_energy_eV_per_atom": -0.81, "structure_is_from": "the Materials Project"}, {"formula": "MgS", "space_group": "Fm-3m", "share_of_atoms": 0.25, "formation_energy_eV_per_atom": -1.677, "structure_is_from": "the Materials Project"}], "energy_above_that_mixture_meV_per_atom": 25}, "notes_on_the_results": {"notes": ["Through its 4 S, Mg shares corners with 4 Cd and 8 Zn. Through its 4 S, Cd shares corners with 4 Mg and 8 Zn. Through its 4 S, Zn shares corners with 4 Mg, 4 Cd and 4 Zn (Zn–S–Zn 113°).", "The formation energy is relative to hcp Mg, hcp Cd, hcp Zn and orthorhombic S₈.", "No moments survive from a start with parallel spins.", "The band gap is direct, at Γ."]}, "run_times": {"relaxation_and_ground_state": ["The learned potential PET-MAD, first guess at the structure, which DFT may not use (8 atoms): 10 s on 4 vCPUs (AMD EPYC).", "r²SCAN single point, 2 runs (8 atoms): 9 s (75 k-points, spin-polarised) and 11 s (245 k-points) on 4 vCPUs (AMD EPYC).", "r²SCAN relaxation (8 atoms, 75 k-points, 4 steps): 8 s on 4 vCPUs (AMD EPYC).", "r²SCAN single point with band energies, 2 runs (8 atoms, 75 k-points): 5 s (bands at 3 k-points) and 11 s (bands at 38 k-points) on 4 vCPUs (AMD EPYC).", "Together these used 3.6 vCPU-minutes."]}}